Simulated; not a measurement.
{"step": "H in the O vacancy → the vacancy + H on a nearby anion, in a cell of charge +1", "site": "a vacancy of O", "place": "2.9 Å into the β-Ga₂O₃ from interface 1, β-Ga₂O₃(-201) under amorphous SiO₂", "stack": "amorphous SiO₂ on β-Ga₂O₃(-201)", "series": ["the reactions of one O vacancy (at O102, a vacancy of O) in a stack of amorphous SiO₂ on β-Ga₂O₃(-201), by the reagent", "the step H in the O vacancy → the vacancy + H on a nearby anion, in a cell of charge +1, at the O vacancy of β-Ga₂O₃ in a stack of amorphous SiO₂ on β-Ga₂O₃(-201), by its depth at interface 1, β-Ga₂O₃(-201) under amorphous SiO₂"], "model": "The clean cell has 249 atoms and is 10.6 × 10.6 Å in the plane. It repeats 14 Å of β-Ga₂O₃ and 13 Å of amorphous SiO₂, with no vacuum. The periodic stack has 14 Å of β-Ga₂O₃(-201), at its own lattice, and 13 Å of amorphous SiO₂, with two abrupt interfaces and no hydrogen. The glass was melted and quenched between the crystal's faces, with springs to keep the crystal whole, on the learned potential NEP89, and then annealed on the learned potential PET-MAD, while a restraint kept the layers from polarising along the normal. This one was chosen from 8 that r²SCAN relaxed, by their energies, gaps, built-in fields and odd coordinations. r²SCAN aged it by keeping whichever of 210 local disturbances lowered it, and relaxed its atoms and its period. In r²SCAN its highest filled orbital is a tail state, mostly on one O atom. It is one model of many possible local structures. In HSE06 the clean stack has filled states on O up to 0.4 eV over the crystal's valence edge, which can take a hole from a defect.", "method": "Plane-wave PAW DFT in our DFT code, with waves that fade out about a cutoff of 510 eV and end at 561, the one k-point (¼, ¼, ¼) and 0.01 eV of Gaussian smearing. A model of springs sketched routes for this step, with its possible partners and the sides from which they meet. A learned potential followed those, and proposed 4 routes. The meta-GGA r²SCAN took a single point at each one's top, and relaxed the ends of each, with all atoms free in a fixed lattice. It ran a climbing-image nudged elastic band of five inner images on 3 of them, and the one with about the lowest top is given, with a preference for the named bonds and for low ends. The screened hybrid HSE06 then relaxed that route's ends and band again. The values in the double range-separated hybrid HISS are single points on HSE06's structures. A charge's periodic images are removed by this study's own solution of Komsa and Pasquarello's model for layered dielectrics. A band edge is the bulk's in the same functional, lined up by the potential in its layer. Every functional's start, top and end were solved with a search for lower electronic states. This is one step at one site of one model, and another mechanism can be lower. The energies have no vibrations, tunnelling or temperature.", "known_errors": "Against 10 measured activation energies of H₂'s reaction with dangling bonds and of the H's loss, with zero-point terms, HSE06 was 0.35 eV off on average (16% of their size). That missed our marks, but beat predicting no change between like cases. The others' mean misses were: HISS 0.36 eV (17%), r²SCAN 0.39 eV (18%). At the Si and Ge of a channel, its barriers counted from H₂ in the gas were on average 0.33 eV too low (21%), and its energies to free an H atom 0.48 eV too high (18%). Some of the measured barriers count from H₂ dissolved in the oxide, which could move that first error by 0.1 eV (6%) either way. Those are all in Si, SiGe, SiC or SiO₂, and no other material's, passivant's or step's energy was checked. In 162 cases drawn at random, a wider search from another seed found a top over 0.1 eV lower in r²SCAN for 11, by up to 1.05 eV (65% of its barrier). In 124 cases, VASP's r²SCAN barrier on the same structures differed by 0.01 eV on average (0.9%).", "conventions": "The reaction energy is the end's less the start's. Each is this route's own local minimum, with the reactants or the products side by side, and their lowest form can lie well under it. Atoms keep their numbers in the clean stack, but for added ones and the site's own H, which follow those, and z runs across the layers. Each near atom is given in one periodic image, so a bond may cross the cell's edge. An IAO charge is an atom's charge in our DFT code's intrinsic atomic orbitals. This thin cell's gap is wider than the bulk's, so it can hold a carrier on atoms that it would leave in a thick layer.", "bonds_in_HSE06": {"broken": ["Ga41–H250", "Ga46–O124", "Ga46–O129", "Ga46–O142"], "formed": ["Ga41–Ga46", "Ga46–O75", "O142–H250"]}, "barrier_eV": {"HSE06": 2.14, "HISS": 2.29, "r²SCAN": 2.19}, "reverse_barrier_eV": {"HSE06": 1.47, "HISS": 1.58, "r²SCAN": 1.42}, "reaction_energy_eV": {"HSE06": 0.66, "HISS": 0.71, "r²SCAN": 0.77}, "agreement_of_the_functionals": {"spread_of_the_barrier": "0.15 eV, or 7% of HSE06's barrier", "all_give_the_reaction_energy_one_sign": true}, "paths": {"HSE06": {"distance_along_it_angstrom": [0.0, 1.07, 1.92, 3.11, 4.2, 5.86, 7.33], "uncorrected_energy_eV": [0.0, 0.37, 0.39, 1.2, 2.14, 1.63, 0.66], "lengths_angstrom": {"Ga41–Ga46": [3.6, 3.97, 4.27, 4.32, 4.17, 3.33, 2.44], "Ga41–H250": [1.64, 2.77, 3.19, 3.32, 3.92, 4.93, 4.05], "Ga46–O75": [3.91, 3.84, 3.79, 3.62, 3.43, 2.91, 2.23], "Ga46–O124": [2.18, 2.22, 2.37, 2.77, 2.9, 2.95, 3.49], "Ga46–O129": [1.96, 2.09, 2.1, 1.97, 2.2, 3.12, 3.36], "Ga46–O142": [1.92, 1.97, 2.0, 2.73, 2.85, 2.83, 3.22], "Ga46–H250": [2.26, 1.74, 1.66, 1.52, 1.63, 2.75, 3.01], "Ga56–H250": [3.18, 2.82, 2.79, 2.54, 2.34, 2.44, 2.42], "O142–H250": [2.9, 2.59, 2.56, 2.3, 1.31, 0.97, 0.97]}}, "r²SCAN": {"distance_along_it_angstrom": [0.0, 1.28, 2.51, 4.01, 5.26, 6.37, 7.37], "uncorrected_energy_eV": [0.0, 0.39, 0.84, 2.2, 1.83, 1.09, 0.78], "lengths_angstrom": {"Ga41–Ga46": [3.58, 4.13, 4.28, 4.16, 3.52, 2.68, 2.42], "Ga41–H250": [1.64, 3.0, 3.17, 3.91, 4.72, 4.59, 4.04], "Ga46–O75": [3.89, 3.82, 3.71, 3.41, 2.91, 2.73, 2.22], "Ga46–O124": [2.17, 2.23, 2.61, 2.88, 2.96, 3.12, 3.46], "Ga46–O129": [1.97, 2.12, 2.0, 2.21, 3.04, 3.17, 3.37], "Ga46–O142": [1.93, 1.97, 2.35, 2.85, 2.96, 2.96, 3.2], "Ga46–H250": [2.23, 1.72, 1.55, 1.63, 2.44, 3.02, 2.99], "Ga56–H250": [3.17, 2.8, 2.68, 2.33, 2.39, 2.46, 2.43], "O142–H250": [2.89, 2.59, 2.46, 1.32, 0.97, 0.97, 0.98]}}}, "hydrogen's_vibrations_in_r²SCAN": {"moving_atoms_with_all_others_held": ["H250"], "harmonic_modes_per_cm": {"start": [677, 748, 1535], "top": ["619i", 839, 1408], "end": [658, 940, 3406]}, "zero_point_energy_to_add_eV": {"barrier": {"H": -0.044, "D": -0.031}, "reverse_barrier": {"H": -0.171, "D": -0.121}, "reaction_energy": {"H": 0.127, "D": 0.09}}}, "rates": {"about": "Estimates as (kT/h) exp(−barrier/kT), with any zero-point term above, and with no entropy or tunnelling. They are for atoms that already lie as at that end, so the supply of a reactant isn't in them. A barrier under 0.15 eV has none, nor has a path with no top between its ends, or an end that is held or that lies over a dip. The isotope ratio is from the harmonic partition functions of the modes above. An error of 0.1 eV is a factor of 18 at 125 °C, and of 6 at 400 °C.", "forward at 125 °C": {"log10_per_second": {"HSE06": -13.6, "HISS": -15.5, "r²SCAN": -14.2}, "spread_in_decades": 1.9, "rate_over_that_with_D_for_every_moving_H": 1.6}, "forward at 400 °C": {"log10_per_second": {"HSE06": -2.5, "HISS": -3.7, "r²SCAN": -2.9}, "spread_in_decades": 1.2, "rate_over_that_with_D_for_every_moving_H": 1.5}, "reverse at 125 °C": {"log10_per_second": {"HSE06": -3.5, "HISS": -4.9, "r²SCAN": -2.9}, "spread_in_decades": 2.0, "rate_over_that_with_D_for_every_moving_H": 4.6}, "reverse at 400 °C": {"log10_per_second": {"HSE06": 3.4, "HISS": 2.6, "r²SCAN": 3.8}, "spread_in_decades": 1.2, "rate_over_that_with_D_for_every_moving_H": 2.6}}, "electrons_in_HSE06": {"gap of β-Ga₂O₃, eV": 4.19, "start": {"iao_charges": {"H250": -0.18, "Ga41": 0.98, "Ga46": 1.1, "Ga56": 1.16, "Ga47": 1.11, "O142": -0.75}, "localised orbitals over the valence edge of β-Ga₂O₃": [{"eV": 5.0, "spin": "both", "filling": 0.0, "largest_shares": {"H250": 0.06, "Ga46": 0.05, "Ga41": 0.04, "Ga47": 0.04}}]}, "top": {"iao_charges": {"H250": 0.14, "Ga41": 1.15, "Ga46": 0.65, "Ga56": 1.16, "Ga47": 1.14, "O142": -0.76}, "localised orbitals over the valence edge of β-Ga₂O₃": [{"eV": 1.51, "spin": "both", "filling": 1.0, "largest_shares": {"Ga46": 0.24, "H250": 0.23, "O142": 0.21, "O108": 0.07}}]}, "end": {"iao_charges": {"H250": 0.4, "Ga41": 0.83, "Ga46": 0.71, "Ga56": 1.17, "Ga47": 1.12, "O142": -0.69}, "localised orbitals over the valence edge of β-Ga₂O₃": [{"eV": 0.59, "spin": "both", "filling": 1.0, "largest_shares": {"Ga46": 0.26, "Ga41": 0.17, "O94": 0.12, "O75": 0.07}}, {"eV": 5.17, "spin": "both", "filling": 0.0, "largest_shares": {"Ga47": 0.08, "Ga57": 0.05, "O144": 0.04, "Ga56": 0.04}}]}}, "ends_in_HSE06": {"start": [{"atom": "H250", "bonds_angstrom": {"Ga41": 1.645}}, {"atom": "Ga41", "bonds_angstrom": {"H250": 1.645, "O97": 1.82, "O94": 1.832, "O70": 1.858}, "bond_angles_degrees": [102.7, 103.3, 106.4, 107.0, 110.8, 126.5]}, {"atom": "Ga46", "bonds_angstrom": {"O142": 1.924, "O113": 1.93, "O108": 1.93, "O129": 1.958, "O124": 2.176}}, {"atom": "Ga56", "bonds_angstrom": {"O135": 1.779, "O144": 1.818, "O142": 1.84, "O245": 2.071}, "bond_angles_degrees": [94.4, 103.2, 111.8, 113.3, 115.4, 116.9]}, {"atom": "Ga47", "bonds_angstrom": {"O125": 1.819, "O103": 1.916, "O116": 1.95, "O144": 1.992, "O124": 2.169}}, {"atom": "O142", "bonds_angstrom": {"Ga56": 1.84, "Ga60": 1.876, "Ga46": 1.924}, "bond_angles_degrees": [111.7, 117.6, 126.9]}], "end": [{"atom": "H250", "bonds_angstrom": {"O142": 0.973}}, {"atom": "Ga41", "bonds_angstrom": {"O97": 1.813, "O94": 1.863, "O70": 1.886, "Ga46": 2.435}, "bond_angles_degrees": [89.4, 103.3, 105.7, 107.7, 108.7, 138.0]}, {"atom": "Ga46", "bonds_angstrom": {"O108": 1.86, "O113": 1.869, "O75": 2.227, "Ga41": 2.435}, "bond_angles_degrees": [85.9, 87.0, 95.4, 100.9, 104.5, 154.2]}, {"atom": "Ga56", "bonds_angstrom": {"O135": 1.763, "O144": 1.802, "O142": 1.86, "O245": 2.004}, "bond_angles_degrees": [95.9, 106.7, 110.3, 111.1, 114.0, 118.5]}, {"atom": "Ga47", "bonds_angstrom": {"O125": 1.818, "O103": 1.954, "O124": 1.985, "O116": 2.012, "O144": 2.016}}, {"atom": "O142", "bonds_angstrom": {"H250": 0.973, "Ga56": 1.86, "Ga60": 1.892}, "bond_angles_degrees": [113.6, 119.6, 123.8]}]}, "near_atoms_in_HSE06_angstrom": {"start": {"H250": [-0.74, -0.64, -1.92], "O142": [0.53, -0.09, 0.63], "Ga46": [-0.33, 1.14, -0.58], "Ga56": [0.11, -1.86, 0.89], "Ga60": [2.27, 0.46, 1.05], "O124": [-2.1, 0.52, 0.52], "O129": [-0.16, 2.86, 0.33], "O108": [1.24, 1.47, -1.65], "O94": [1.88, -1.33, -2.04], "O144": [-1.63, -2.33, 0.67], "Ga47": [-2.82, -1.25, -0.51], "Si165": [-2.16, 0.78, 2.18], "O135": [1.25, -2.94, 0.05], "O113": [-1.44, 2.09, -1.84], "O227": [-1.49, -0.54, 2.88], "O136": [3.35, -0.8, 0.3], "O235": [-1.35, 2.16, 2.5], "Ga45": [2.41, 0.32, -2.6], "O116": [-3.39, 0.11, -1.78], "O215": [2.15, 1.09, 2.76], "Ga50": [1.97, 3.11, -0.96], "Ga41": [0.22, -1.71, -2.71], "O97": [-0.32, -3.37, -2.19], "O245": [0.2, -2.51, 2.85], "Ga52": [-1.15, 3.96, -1.06], "O103": [-3.13, -2.7, -1.72], "O75": [-0.15, 0.85, -4.47], "Ga37": [-1.33, 2.04, -3.74], "O79": [-2.33, -1.24, -4.46]}, "top, those over 0.1 Å from the start": {"H250": [0.0, 0.0, 0.0], "O142": [0.56, -0.36, 1.12], "Ga46": [-0.3, 1.14, -1.13], "Ga56": [0.1, -2.09, 1.05], "Ga60": [2.23, 0.38, 1.19], "O124": [-2.44, 0.38, 0.68], "O129": [-0.14, 2.89, 0.19], "O108": [1.33, 1.69, -1.99], "O94": [1.83, -1.19, -1.96], "O144": [-1.67, -2.42, 0.77], "Ga47": [-2.85, -1.22, -0.36], "Si165": [-2.23, 0.7, 2.25], "O113": [-1.43, 2.29, -2.07], "O227": [-1.57, -0.6, 3.0], "O235": [-1.35, 2.08, 2.41], "Ga45": [2.43, 0.37, -2.69], "O215": [2.17, 1.1, 2.87], "Ga41": [0.94, -2.41, -2.94], "O97": [-0.4, -3.27, -2.12], "O245": [0.12, -2.68, 2.98], "Ga37": [-1.33, 2.12, -3.92]}, "end, those over 0.1 Å from the start": {"H250": [-0.22, 0.31, 0.78], "O142": [0.55, -0.28, 0.77], "Ga46": [-0.24, 0.65, -2.22], "Ga56": [0.11, -2.08, 0.99], "O124": [-2.2, 0.33, 0.65], "O129": [-0.05, 2.92, 0.25], "O108": [1.42, 1.43, -1.9], "O94": [2.0, -1.42, -2.08], "O144": [-1.64, -2.43, 0.78], "Ga47": [-2.81, -1.26, -0.37], "O113": [-1.36, 2.14, -2.13], "O227": [-1.48, -0.57, 2.98], "O235": [-1.3, 2.08, 2.42], "Ga45": [2.62, 0.21, -2.65], "Ga50": [1.87, 3.04, -0.93], "O245": [0.2, -2.6, 2.92], "Ga52": [-1.09, 3.85, -1.09], "O75": [-0.2, 0.96, -4.42], "Ga37": [-1.48, 2.26, -4.01]}}, "other_routes_in_r²SCAN": ["Its top lies 0.09 eV over the given one's.", "Its top lies 0.22 eV over the given one's."], "run_times": ["r²SCAN relaxation in our DFT code (249 atoms): 51 s on 16 vCPUs (AMD EPYC).", "r²SCAN single point with a search for lower states in our DFT code, 4 runs (249 atoms): 101 to 258 s each on 16 vCPUs (AMD EPYC, Intel Xeon).", "sketches of the reaction's routes from a model of springs: 5 s on 2 vCPUs (AMD EPYC).", "searches for saddles and their ends with a learned potential, and not DFT (249 atoms): 109 s on one shared H100.", "r²SCAN single point in our DFT code, 4 runs (249 atoms): 32 to 143 s each on 16 vCPUs (AMD EPYC, Intel Xeon).", "r²SCAN relaxation of a reaction's end in our DFT code, 8 runs (249 atoms): 79 to 226 s each on 16 vCPUs (AMD EPYC, Intel Xeon).", "r²SCAN elastic band in our DFT code, 3 runs (249 atoms): 648 to 1,248 s each on 16 vCPUs (AMD EPYC, Intel Xeon).", "HSE06 relaxation in our DFT code (249 atoms): 293 s on 16 vCPUs (AMD EPYC).", "HSE06 single point with a search for lower states in our DFT code (249 atoms): 37 s on one H200.", "HSE06 relaxation of a reaction's end in our DFT code, 2 runs (249 atoms): 403 to 813 s each on 16 vCPUs (AMD EPYC 9755, Intel Xeon).", "HSE06 elastic band in our DFT code (249 atoms): 129 s on one H100.", "HSE06 single point with a search for lower states in our DFT code, 3 runs (249 atoms): 1,128 to 1,219 s each on 32 vCPUs (AMD EPYC 9755).", "HISS single point with a search for lower states in our DFT code, 3 runs (249 atoms): 1,202 to 1,406 s each on 32 vCPUs (AMD EPYC 9755).", "HISS single point with a search for lower states in our DFT code (249 atoms): 61 s on one H100.", "r²SCAN displacements of hydrogen in our DFT code, 3 runs (249 atoms): 172 to 471 s each on 16 vCPUs (AMD EPYC, Intel Xeon)."]}